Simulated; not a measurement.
{"formula": "C8H6F8N4O8", "space_group": "P2_1/c", "property": "relaxed structure and formation energy", "method": {"name": "r²SCAN+rVV10", "program": "dft", "known_error": "On molecular and organic crystals with hydrogen in our tests, none with a Hubbard U, it put 14 formation energies 0.1 eV per atom below their measured enthalpies, and made volumes 5% too small, on average. Its competing phases and elements may have used any of our builds. Put on one zero, their energies agreed within 0.13 meV per atom in nine of ten, but about one magnetic run in fifty ended in another state."}, "notes": ["The hull is built from a list of measured and predicted phases of these elements, in the same method. Most of those were relaxed by a learned potential and then loosely by DFT, which in a few left the potential's cell as it was.", "The cohesive energy is relative to free atoms, and not to free molecules.", "An organic compound can lie far above the hull and still keep, since its bonds change only over high barriers.", "The groups are judged by their atoms' distances, and leave out bonds to metals.", "A label such as C1 counts that element's sites, in the structure's order.", "The formation energy is relative to graphite, H₂ molecules, O₂ molecules, N₂ molecules and F₂ molecules.", "Our list of phases has no other structure of this formula, so none was compared.", "In a crystal of molecules, the gap in r²SCAN+rVV10 was typically 35 to 45% narrower than by G₀W₀ in our tests."], "structure": {"cell": {"a": 4.889, "b": 19.504, "c": 7.223, "beta": 101.76}, "sites": [["C", "4e", -0.0009, 0.1062, 0.1576], ["C", "4e", 0.0646, 0.0222, 0.4306], ["C", "4e", 0.1202, 0.6523, 0.646], ["C", "4e", 0.1451, 0.5557, 0.2349], ["H", "4e", 0.0846, 0.149, 0.2487], ["H", "4e", 0.1653, 0.0808, 0.1034], ["H", "4e", 0.4507, 0.1705, 0.7497], ["O", "4e", 0.1204, 0.1526, 0.8401], ["O", "4e", 0.1104, 0.7166, 0.9809], ["O", "4e", 0.2147, 0.63, 0.4942], ["O", "4e", 0.4352, 0.2187, 0.4557], ["N", "4e", 0.3386, 0.7047, 0.9455], ["N", "4e", 0.3528, 0.6713, 0.7795], ["F", "4e", 0.2169, 0.0724, 0.5304], ["F", "4e", 0.2353, 0.5178, 0.8507], ["F", "4e", 0.2685, 0.5052, 0.3515], ["F", "4e", 0.3503, 0.5878, 0.1663]], "relaxed_in": "r²SCAN+rVV10", "before_relaxation": {"source": "a measured one from the Crystallography Open Database", "space_group": "P2_1/c", "cell": {"a": 4.991, "b": 20.715, "c": 7.262, "beta": 102.26}, "sites": [["C", "4e", 0.0036, 0.1017, 0.1638], ["C", "4e", 0.0646, 0.0214, 0.4334], ["C", "4e", 0.1193, 0.651, 0.63], ["C", "4e", 0.1404, 0.556, 0.2279], ["H", "4e", 0.0916, 0.1364, 0.2443], ["H", "4e", 0.1411, 0.0792, 0.1119], ["H", "4e", 0.4899, 0.1615, 0.7637], ["O", "4e", 0.1115, 0.1525, 0.8543], ["O", "4e", 0.1245, 0.719, 0.952], ["O", "4e", 0.2089, 0.6263, 0.4832], ["O", "4e", 0.4367, 0.2203, 0.4885], ["N", "4e", 0.3428, 0.7065, 0.9173], ["N", "4e", 0.3523, 0.6714, 0.7579], ["F", "4e", 0.2181, 0.0669, 0.5363], ["F", "4e", 0.2267, 0.5154, 0.8509], ["F", "4e", 0.2772, 0.5105, 0.343], ["F", "4e", 0.3301, 0.5874, 0.1556]]}}, "values": {"formation_energy_eV_per_atom": -0.839, "energy_above_hull_meV_per_atom": 409, "cohesive_energy_eV_per_atom": 4.51, "band_gap_eV": 4.22, "gap_is_direct": false, "least_direct_gap_eV": 4.26, "density_g_per_cm3": 2.16, "volume_Å3_per_atom": 9.92, "magnetic_order": "none", "covalent_groups_of_non_metals_per_formula_unit": {"C8H6F8N4O8": 1}, "dimensions_of_bonding": 0, "is_polar": false, "nearest_neighbours_Å": {"H–N": 1.02, "C–H": 1.09, "C–O": 1.2, "O–N": 1.22, "C–F": 1.35}, "neighbours": {"C1": "2 H at 1.09 Å (110° apart), 1 O at 1.43 Å and 1 C at 1.51 Å (O–C–C 105°)", "C2 and C4": "2 F at 1.35 to 1.36 Å (107 to 109° apart) and 2 C at 1.51 to 1.55 Å", "C3": "2 O at 1.20 and 1.35 Å and 1 N at 1.38 Å", "H1 and H2": "1 C at 1.09 Å", "H3": "1 N at 1.02 Å, facing 1 O at 1.89 Å (N–H···O 167°)", "O1": "1 C at 1.20 Å", "O2 and O4": "1 N at 1.22 Å", "O3": "2 C at 1.35 and 1.43 Å (114° apart)", "N1": "2 O at 1.22 Å (127° apart) and 1 N at 1.38 Å", "N2": "1 H at 1.02 Å, 1 N at 1.38 Å and 1 C at 1.38 Å (N–N–C 124°)", "F1, F2, F3 and F4": "1 C at 1.35 to 1.36 Å"}, "lowest_mixture_of_other_formulas": [{"formula": "CO2", "space_group": "Pa-3", "share_of_atoms": 0.353, "formation_energy_eV_per_atom": -1.384, "structure_is_from": "the Materials Project"}, {"formula": "NH4(HF)3F", "space_group": "R3c", "share_of_atoms": 0.302, "formation_energy_eV_per_atom": -1.365, "structure_is_from": "the Materials Project"}, {"formula": "CF4", "space_group": "C2/c", "share_of_atoms": 0.168, "formation_energy_eV_per_atom": -2.036, "structure_is_from": "the Materials Project"}, {"formula": "N2", "space_group": "P4_2/mnm", "share_of_atoms": 0.092, "formation_energy_eV_per_atom": -0.047, "structure_is_from": "the Materials Project"}, {"formula": "C", "share_of_atoms": 0.084}], "energy_above_that_mixture_meV_per_atom": 409}, "measured": ["Measured at an unlisted temperature: a = 4.991 Å, b = 20.715 Å, c = 7.262 Å and β = 102.26° (Dharavath and Ghule, RSC Adv., 2016; COD 7223859). The relaxed volume is 8.1% smaller. In the measured cell, the relaxed fractional coordinates put every atom within 0.28 Å of its measured place."], "notes_on_the_results": {"notes": ["DFT reaches this structure both by itself and after a learned potential has taken the relaxation's first steps. No distortion of lower symmetry was looked for, except any that an order of spins or orbitals brings, so the crystal may be unstable against one.", "Its volume ends 8% smaller than in the measured structure from which it began. The calculation leaves out thermal and zero-point expansion.", "The strongest bonds, judged by their lengths, form separate C₈H₆O₈N₄F₈ groups, and the shortest contact between those is H–O at 1.89 Å. Between atoms other than H it is N–F at 2.78 Å.", "No moments survive from a start with parallel spins.", "The band gap is indirect, from Γ to a point near k = (0.23, 0, 0.28). The least direct gap lies at a point near k = (0.07, 0.08, 0.44). Here k is in the reciprocal axes of the conventional cell."]}, "run_times": {"relaxation_and_ground_state": ["The learned potential PET-MAD, first guess at the structure, which DFT may not use (68 atoms): 36 s on 4 vCPUs (AMD EPYC).", "r²SCAN+rVV10 single point, 2 runs (68 atoms, spin-polarised): 24 s (18 k-points) and 35 s (16 k-points) on 16 vCPUs (Intel Xeon).", "r²SCAN+rVV10 relaxation, 4 runs (68 atoms): from 15 s (10 k-points, 2 steps) to 70 s (10 k-points, 12 steps) on 16 vCPUs (Intel Xeon), summing to 3.1 min.", "r²SCAN+rVV10 single point with band energies, 3 runs (68 atoms, 18 k-points): from 26 s (bands at 51 k-points) to 44 s (bands at 54 k-points) on 16 vCPUs (Intel Xeon), summing to 96 s.", "Together these used 93 vCPU-minutes."]}}